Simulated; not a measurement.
{"formula": "WO3", "space_group": "P2_1/c", "property": "surface energy and band edges", "of": {"face": "(1 0 -2)", "termination": "W, with O at 0.43 Å beneath it as cut"}, "method": {"name": "r²SCAN on a slab, with HSE06 for the band edges that are marked so", "program": "dft", "known_error": "In our tests on ten faces, ionisation energies were on average 0.4 eV off in HSE06 and 0.8 in r²SCAN, and up to 1.1 and 1.7 too low (MgO), and seven faces' affinities 0.3 and 0.4 eV off on average, and up to 0.9 and 1.2; the surface energy is untested."}, "notes": ["The band edges are the crystal's own, and leave out the face's states in the gap.", "The cut isn't flat, but goes round some atoms.", "The cut breaks 14.8 W–O (1.76 to 2.07 Å) bonds per nm², for the two new faces together.", "The slab is bare and stoichiometric. A learned potential (PET-OMat) chose its cut and starting positions, from which r²SCAN relaxed it, with its middle held. A reconstruction may have been missed.", "The values leave out spin–orbit coupling.", "The remaining notes are on the crystal's structure and ground state.", "The gap in r²SCAN is typically 20 to 30% too narrow, by our tests."], "caution": "Some of these results are doubtful; see the notes after them.", "values": {"surface_energy_J_per_m2": 0.83, "ionisation_energy_eV": 8.65, "electron_affinity_eV": 6.61, "ionisation_energy_hse06_eV": 9.44, "electron_affinity_hse06_eV": 6.52, "gap_at_face_eV": 1.81, "filled_surface_states_above_valence_top_eV": 0.23, "tensile_surface_stress_averaged_over_directions_N_per_m": 1.3, "outer_atoms_move_out_from_slab_middle_A": {"W": -1.01}}, "measured": ["Measured on WO3 (P21/c): electron affinity 6.4 eV."], "structure": {"cell": {"a": 7.341, "b": 7.554, "c": 10.603, "beta": 133.12}, "sites": [["W", "4e", 0.0331, 0.0301, 0.2807], ["W", "4e", 0.4688, 0.5255, 0.7168], ["O", "4e", 0.0229, 0.2406, 0.7353], ["O", "4e", 0.2134, 0.0106, 0.9951], ["O", "4e", 0.2238, 0.0355, 0.5055], ["O", "4e", 0.2787, 0.5339, 0.2787], ["O", "4e", 0.2801, 0.5336, 0.7807], ["O", "4e", 0.5026, 0.7405, 0.2206]], "relaxed_in": "r²SCAN", "starting_structure": "a measured one from the Crystallography Open Database", "slab": {"atoms": 96, "thickness_A": 15.9, "surface_cell": {"a": 7.55, "b": 10.73, "gamma": 90.0}}}, "ground_state": {"method": "r²SCAN", "program": "dft", "energy_above_hull_meV_per_atom": 0, "magnetic_order": "none"}, "notes_on_the_results": {"notes": ["Relaxing forms new W–O bonds of 1.82 Å in place of severed ones.", "It moves W atoms by up to 2.1 Å, so the values are of a face that has rearranged, and may no longer end as it was cut.", "The surface energy isn't converged with thickness: a thinner slab gives 1.01 J/m².", "The surface stress isn't converged with thickness: a thinner slab gives 1.8 N/m."]}, "run_times": {"this_property": ["The learned potential PET-OMat, first guess at the structure, which DFT may not use (32 atoms): 14 s on 4 vCPUs (AMD EPYC).", "The learned potential PET-OMat, screening and relaxations of candidate slabs, 3 runs (at most 128 atoms): from 3.6 min (1 face) to 18 min (12 faces) on 16 vCPUs, summing to 26 min.", "r²SCAN relaxation in a fixed cell, 5 runs (cell with vacuum): from 39 s (64 atoms, 6 k-points, 10 steps) to 95 s (96 atoms, 9 k-points, 9 steps) on 16 vCPUs (AMD EPYC), summing to 4.9 min.", "r²SCAN single point, 8 runs (cell with vacuum): from 15 s (64 atoms, 9 k-points) to 52 s (96 atoms, 9 k-points) on 16 vCPUs, summing to 3.8 min.", "r²SCAN single point, 3 runs (32 atoms): from 12 s (30 k-points) to 24 s (36 k-points) on 4 vCPUs, summing to 49 s.", "r²SCAN single point with band energies, 2 runs (96 atoms, cell with vacuum): 54 s (6 k-points, bands at 14 k-points) and 96 s (9 k-points, bands at 20 k-points) on 16 vCPUs (AMD EPYC).", "r²SCAN single point with band energies (32 atoms, 3×3×3 k-mesh, bands at 1 k-point): 19 s on 4 vCPUs (Intel Xeon).", "HSE06 single point (32 atoms, 3×3×3 k-mesh): 34 s on 16 vCPUs (Intel Xeon).", "HSE06 single point, 2 runs (64 atoms, 4 k-points, cell with vacuum): 31 to 74 min each on 16 vCPUs.", "Together these used 38 vCPU-hours.", "These runs were for 3 cuts of its faces together."]}}